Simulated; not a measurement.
{"formula": "C20H18B2N2O12", "space_group": "P-1", "property": "electric field gradients and quadrupole couplings", "method": {"name": "r²SCAN+rVV10", "program": "dft", "known_error": "In our tests on 74 crystals, 83 quadrupole couplings of various elements lay typically 10% from the measured ones, and within 25% four times in five, though small ones can be far off."}, "notes": ["The gradients are for atoms at rest. Vzz is the tensor's principal value of largest size. A coupling is the size of eQVzz/h, for the isotope's tabulated quadrupole moment Q (Stone, IAEA, INDC(NDS)-0833, 2021). A site's number counts its element's sites in the structure's order.", "Our tests had no ²H, and no ¹⁴N in a molecule. Where water or a CH₃, NH₃ or NH₄ group turns, a measured coupling is an average, and can be far smaller.", "The remaining notes are on the crystal's structure and ground state.", "In a crystal of molecules, the gap in r²SCAN+rVV10 was typically 35 to 45% narrower than by G₀W₀ in our tests."], "caution": "Some of these results are doubtful; see the notes after them.", "values": {"sites": {"C1": {"Vzz_1e21_V_per_m2": 2.46, "asymmetry": 0.58}, "C2": {"Vzz_1e21_V_per_m2": 3.91, "asymmetry": 0.59}, "C3": {"Vzz_1e21_V_per_m2": 3.57, "asymmetry": 0.49}, "C4": {"Vzz_1e21_V_per_m2": -3.81, "asymmetry": 0.84}, "C5": {"Vzz_1e21_V_per_m2": 3.87, "asymmetry": 0.22}, "C6": {"Vzz_1e21_V_per_m2": 2.61, "asymmetry": 0.43}, "C7": {"Vzz_1e21_V_per_m2": 4.91, "asymmetry": 0.14}, "C8": {"Vzz_1e21_V_per_m2": 3.48, "asymmetry": 0.39}, "C9": {"Vzz_1e21_V_per_m2": 3.34, "asymmetry": 0.18}, "C10": {"Vzz_1e21_V_per_m2": -3.16, "asymmetry": 0.72}, "H1": {"Vzz_1e21_V_per_m2": 2.78, "asymmetry": 0.05, "isotope": "2H", "quadrupole_coupling_size_MHz": 0.192, "highest_NQR_line_MHz": 0.146}, "H2": {"Vzz_1e21_V_per_m2": 2.68, "asymmetry": 0.03, "isotope": "2H", "quadrupole_coupling_size_MHz": 0.185, "highest_NQR_line_MHz": 0.14}, "H3": {"Vzz_1e21_V_per_m2": 2.17, "asymmetry": 0.19, "isotope": "2H", "quadrupole_coupling_size_MHz": 0.15, "highest_NQR_line_MHz": 0.12}, "H4": {"Vzz_1e21_V_per_m2": 0.71, "asymmetry": 0.63, "isotope": "2H", "quadrupole_coupling_size_MHz": 0.049, "highest_NQR_line_MHz": 0.045}, "H5": {"Vzz_1e21_V_per_m2": 2.87, "asymmetry": 0.02, "isotope": "2H", "quadrupole_coupling_size_MHz": 0.198, "highest_NQR_line_MHz": 0.15}, "H6": {"Vzz_1e21_V_per_m2": 2.97, "asymmetry": 0.09, "isotope": "2H", "quadrupole_coupling_size_MHz": 0.205, "highest_NQR_line_MHz": 0.158}, "H7": {"Vzz_1e21_V_per_m2": 3.22, "asymmetry": 0.07, "isotope": "2H", "quadrupole_coupling_size_MHz": 0.222, "highest_NQR_line_MHz": 0.171}, "H8": {"Vzz_1e21_V_per_m2": 2.86, "asymmetry": 0.05, "isotope": "2H", "quadrupole_coupling_size_MHz": 0.198, "highest_NQR_line_MHz": 0.151}, "H9": {"Vzz_1e21_V_per_m2": 2.85, "asymmetry": 0.08, "isotope": "2H", "quadrupole_coupling_size_MHz": 0.197, "highest_NQR_line_MHz": 0.152}, "B": {"Vzz_1e21_V_per_m2": 2.96, "asymmetry": 0.22, "Vzz_axis": "at 89° to its shortest bond (to O)", "isotope": "11B", "quadrupole_coupling_size_MHz": 2.9, "highest_NQR_line_MHz": 1.46}, "O1": {"Vzz_1e21_V_per_m2": 11.0, "asymmetry": 0.4, "isotope": "17O", "quadrupole_coupling_size_MHz": 6.84, "highest_NQR_line_MHz": 1.99}, "O2": {"Vzz_1e21_V_per_m2": 9.68, "asymmetry": 0.16, "isotope": "17O", "quadrupole_coupling_size_MHz": 5.99, "highest_NQR_line_MHz": 1.79}, "O3": {"Vzz_1e21_V_per_m2": -13.3, "asymmetry": 0.33, "isotope": "17O", "quadrupole_coupling_size_MHz": 8.23, "highest_NQR_line_MHz": 2.42}, "O4": {"Vzz_1e21_V_per_m2": 9.76, "asymmetry": 0.09, "isotope": "17O", "quadrupole_coupling_size_MHz": 6.04, "highest_NQR_line_MHz": 1.81}, "O5": {"Vzz_1e21_V_per_m2": 10.5, "asymmetry": 0.61, "isotope": "17O", "quadrupole_coupling_size_MHz": 6.52, "highest_NQR_line_MHz": 1.84}, "O6": {"Vzz_1e21_V_per_m2": -13.2, "asymmetry": 0.38, "isotope": "17O", "quadrupole_coupling_size_MHz": 8.19, "highest_NQR_line_MHz": 2.39}, "N": {"Vzz_1e21_V_per_m2": 1.95, "asymmetry": 0.28, "isotope": "14N", "quadrupole_coupling_size_MHz": 0.963, "highest_NQR_line_MHz": 0.788}}}, "structure": {"cell": {"a": 6.246, "b": 8.883, "c": 9.462, "alpha": 82.11, "beta": 71.45, "gamma": 88.92}, "sites": [["C", "2i", 0.0066, 0.0622, 0.1293], ["C", "2i", 0.029, 0.381, 0.7186], ["C", "2i", 0.0355, 0.1048, 0.2718], ["C", "2i", 0.0353, 0.3005, 0.6018], ["C", "2i", 0.1635, 0.959, 0.0621], ["C", "2i", 0.1633, 0.8937, 0.9365], ["C", "2i", 0.2002, 0.3551, 0.7839], ["C", "2i", 0.3464, 0.7786, 0.8919], ["C", "2i", 0.369, 0.2525, 0.7324], ["C", "2i", 0.3655, 0.1773, 0.6153], ["H", "2i", 0.0888, 0.6883, 0.4564], ["H", "2i", 0.1995, 0.4156, 0.876], ["H", "2i", 0.1989, 0.1462, 0.4634], ["H", "2i", 0.244, 0.7757, 0.6986], ["H", "2i", 0.2935, 0.9258, 0.1119], ["H", "2i", 0.3138, 0.3678, 0.0816], ["H", "2i", 0.4285, 0.4115, 0.2792], ["H", "2i", 0.5012, 0.2319, 0.783], ["H", "2i", 0.4926, 0.0975, 0.5685], ["B", "2i", 0.1673, 0.5045, 0.2292], ["O", "2i", 0.1214, 0.8214, 0.6414], ["O", "2i", 0.1779, 0.4304, 0.1111], ["O", "2i", 0.202, 0.062, 0.3086], ["O", "2i", 0.3104, 0.4858, 0.312], ["O", "2i", 0.3792, 0.725, 0.7676], ["O", "2i", 0.4579, 0.7403, 0.9775], ["N", "2i", 0.1993, 0.2024, 0.5537]], "relaxed_in": "r²SCAN+rVV10", "starting_structure": "a measured one from the Crystallography Open Database"}, "ground_state": {"method": "r²SCAN+rVV10", "program": "dft", "energy_above_hull_meV_per_atom": 205, "magnetic_order": "none"}, "notes_on_the_results": {"notes": ["By Löwdin's projections, B's p orbital along the axis of Vzz holds 0.50 electrons, and the two across it 0.66 each on average. These counts move charge from anions to cations, so they compare only between sites with like neighbours, and to about 0.03 electron. In our tests an imbalance of under 0.2 electron followed the gradient poorly.", "Where the asymmetry is near 1, Vzz's sign and axis say little."]}, "run_times": {"this_property": ["r²SCAN+rVV10 single point with electric field gradients (54 atoms, 96 k-points): 23 s on 16 vCPUs (Intel Xeon).", "r²SCAN+rVV10 single point (54 atoms, 96 k-points): 46 s on 16 vCPUs (Intel Xeon).", "Together these used 18 vCPU-minutes."]}}